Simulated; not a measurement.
{"formula": "TiSnS2", "space_group": "P3m1", "property": "one free layer's structure and bands, and the energy to peel it off the crystal", "method": {"name": "r²SCAN+rVV10", "program": "dft", "known_error": "In our tests its exfoliation energies lay within the wide scatter of measurements for three crystals and 35% under the one measurement for a fourth, and of gapless layers only graphene has been compared, whose work function it put 0.3 eV too low."}, "notes": ["The layer is polar, so its work functions are for its lower face and then its upper one, by the heights in its structure.", "The layer's values leave out spin–orbit coupling.", "The layer was relaxed with about 14 Å of vacuum between its images, keeping its symmetry, and wasn't tested for distortions or unstable vibrations. Its cell is converged to about 0.3% by its stress, with any steps made between relaxations in fixed cells.", "The space group and the ground state are the bulk crystal's, as are the sizes of the errors in the later notes, though their warnings about the method hold for the layer too."], "caution": "Some of these results are doubtful; see the notes after them.", "values": {"exfoliation_energy_meV_per_Å2": 50.6, "exfoliation_energy_meV_per_atom": 125, "exfoliation_energy_from_a_better_stacking_meV_per_Å2": 57.9, "layer_band_gap_eV": 0.0, "layer_states_at_fermi_level_per_eV_per_atom": 0.64, "layer_work_function_eV": [5.44, 3.26], "layer_step_in_vacuum_level_eV": 2.18, "layer_magnetic_order": "none", "layer_thickness_between_outermost_nuclei_Å": 5.42, "layer_strain_when_freed_percent": 0.9, "layer_spacing_in_the_crystal_Å": 8.37, "shortest_contact_between_layers_Å": 3.41}, "structure": {"free_layer": {"layer_group_in_its_standard_setting": "p3m1", "cell": {"a": 3.403, "b": 3.403, "gamma": 120.0}, "columns": ["element", "x", "y", "height_Å"], "atoms": [["Ti", 0.3333, 0.6667, -1.335], ["Sn", 0.0, 0.0, 2.71], ["S", 0.6667, 0.3333, -2.71], ["S", 0.0, 0.0, 0.148]], "relaxed_in": "r²SCAN+rVV10"}, "bulk_crystal": {"cell": {"a": 3.373, "c": 8.369}, "sites": [["Ti", "1a", 0, 0, 0], ["Sn", "1b", "1/3", "2/3", 0.4932], ["S", "1b", "1/3", "2/3", 0.1741], ["S", "1c", "2/3", "1/3", 0.8281]], "relaxed_in": "r²SCAN+rVV10", "starting_structure": "a calculated one from the Alexandria database"}}, "ground_state": {"method": "r²SCAN+rVV10", "program": "dft", "energy_above_hull_meV_per_atom": 53, "magnetic_order": "none"}, "notes_on_the_results": {"notes": ["By an estimate from runs of rigid layers, the crystal would gain 7.3 meV/Å² by sliding its layers to another stacking.", "The shortest contact between the crystal's layers is Sn–S, which may be partly a chemical bond, unlike those in the van der Waals crystals of our tests.", "The remaining notes are on the crystal's structure and ground state.", "Another structure of this formula, one from Alexandria in space group R-3m, lies 22 meV per atom below the crystal."]}, "run_times": {"this_property": ["r²SCAN+rVV10 single point, 7 runs (4 atoms): from 11 s (256 k-points, cell with vacuum) to 56 s (2,312 k-points) on 4 vCPUs (Intel Xeon), summing to 3.6 min.", "r²SCAN+rVV10 single point, 10 runs (4 atoms, 2,312 k-points): 14 to 31 s each on 16 vCPUs, summing to 3.2 min.", "r²SCAN+rVV10 relaxation in a fixed cell, 3 runs (4 atoms, 289 k-points, cell with vacuum): from 14 s to 20 s (both of those: 4 steps) on 4 vCPUs (Intel Xeon), summing to 52 s.", "r²SCAN+rVV10 single point with band energies (4 atoms, 256 k-points, bands at 168 k-points, cell with vacuum): 8 s on 16 vCPUs (AMD EPYC).", "Together these used 72 vCPU-minutes."]}}